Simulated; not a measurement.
{"formula": "K2Fe(SO4)2·2H2O", "space_group": "P-1", "property": "orbital make-up of the electronic states", "method": {"name": "r²SCAN+U (U = 2.5 eV on Fe), with Löwdin's projections of the states", "program": "our DFT code", "known_error": "In our tests on eleven compounds of Cr to Ni, VASP's U, which acts on other orbitals than our DFT code's, gave the d states 1 to 9 points more of the valence edge, in one made the lowest empty state another band's, and moved the d states' centre up by up to 0.4 eV and the anion's p down by up to 0.6 in the five where those were compared, while another choice of orbitals often changes a share by 10 to 60% of itself."}, "notes": ["Our DFT code projects the states on free atoms' orbitals, made orthogonal by Löwdin's method, and our own script averages over energy, so counts and shares are approximate.", "A shell's centre is the mean energy of the middle 80% of its filled states, over all its element's atoms, and its marks are the means around their 10% and 90% points. Its count includes its share of the bonds, so a formally empty shell has one too.", "Energies are from the valence-band top, and states are counted down to −12 eV, or −17 for K 3p. A shell may have gaps between its marks, so its centre is a mean and needn't be a level. Weight in a distant band can pull a mark far out, and the centre too.", "The U lowers the filled states of the shell that it acts on and raises the empty ones, so these figures depend on its size.", "The shares of the highest filled and the lowest empty state are means over any states that are degenerate with them. Those within 0.3 eV can differ, since a flatter band nearby can outweigh that state.", "The rest of the states lies in shells that aren't named, such as most elements' outer s, or in no orbital, as between the atoms. Most metals' empty p shells aren't projected on, so their neighbours' counts and shares take in part of that weight.", "The remaining notes are on the crystal's structure and ground state.", "In our tests on oxides, the gap in r²SCAN with a U missed measured ones by 0.5 eV on average, and was about as often too wide as too narrow.", "r²SCAN+U can choose the wrong magnetic order, or give one to a crystal that really has none."], "caution": "Some of these results are doubtful; see the notes after them.", "structure": {"cell": {"a": 6.493, "b": 7.298, "c": 10.683, "alpha": 72.74, "beta": 73.56, "gamma": 69.41}, "sites": [["K", "2i", 0.2091, 0.2484, 0.1004], ["K", "2i", 0.2643, 0.7386, 0.4237], ["Fe", "2i", 0.2489, 0.0246, 0.7512], ["H", "2i", 0.1561, 0.4245, 0.712], ["H", "2i", 0.2748, 0.6498, 0.857], ["H", "2i", 0.352, 0.3288, 0.7945], ["H", "2i", 0.3656, 0.6774, 0.7023], ["S", "2i", 0.2523, 0.7763, 0.075], ["S", "2i", 0.2706, 0.2265, 0.4165], ["O", "2i", 0.0727, 0.3669, 0.3645], ["O", "2i", 0.0997, 0.8799, 0.184], ["O", "2i", 0.143, 0.6561, 0.0424], ["O", "2i", 0.1967, 0.0991, 0.5475], ["O", "2i", 0.2352, 0.7256, 0.7711], ["O", "2i", 0.2864, 0.31, 0.7292], ["O", "2i", 0.3066, 0.9336, 0.9555], ["O", "2i", 0.4017, 0.0904, 0.3211], ["O", "2i", 0.4158, 0.3338, 0.4295], ["O", "2i", 0.4618, 0.6495, 0.1215]], "relaxed_in": "r²SCAN+U (U = 2.5 eV on Fe)", "starting_structure": "a calculated one from the Materials Project"}, "values": {"filled_shells": {"K 3p": {"electrons_per_atom": 6.0, "centre_eV": -12.55, "lower_mark_eV": -12.6, "upper_mark_eV": -12.5}, "Fe 3d": {"electrons_per_atom": 6.2, "centre_eV": -3.13, "lower_mark_eV": -6.0, "upper_mark_eV": -0.2}, "H 1s": {"electrons_per_atom": 0.3, "centre_eV": -8.89, "lower_mark_eV": -10.1, "upper_mark_eV": -5.9}, "S 3p": {"electrons_per_atom": 1.2, "centre_eV": -7.54, "lower_mark_eV": -8.3, "upper_mark_eV": -5.2}, "O 2p": {"electrons_per_atom": 5.0, "centre_eV": -4.55, "lower_mark_eV": -8.6, "upper_mark_eV": -2.0}}, "shares_within_0.3_eV_of_the_valence_band_top_percent": {"Fe 3d": 94, "O 2p": 5, "the rest": 1}, "shares_within_0.3_eV_of_the_conduction_band_bottom_percent": {"Fe 3d": 94, "O 2p": 3, "S 3p": 1, "the rest": 2}, "shares_of_the_highest_filled_state_percent": {"Fe 3d": 93, "O 2p": 5, "the rest": 1}, "shares_of_the_lowest_empty_state_percent": {"Fe 3d": 94, "O 2p": 3, "S 3p": 1, "the rest": 2}}, "ground_state": {"method": "r²SCAN+U", "program": "our DFT code", "energy_above_hull_meV_per_atom": 0, "magnetic_order": "antiferromagnetic"}, "notes_on_the_results": {"notes": ["What a shell has below the lowest energy that is counted, as in the 2s bands of N, O and F, is left out, so its count can be short. That limit may run through a band here, so the marks and centres of H 1s may depend on it.", "The highest energy at which K 3p holds most of the states is −12.46 eV, and the next band begins 1.65 eV above that.", "The remaining notes are on the crystal's structure and ground state.", "The electrons with a U may settle in several states, and this is the lowest that a search found in this cell."]}, "run_times": {"this_property": ["Our DFT code, r²SCAN+U single point with density of states (38 atoms, 60 k-points, 540-point k-mesh for the density of states, spin-polarised): 9.0 min on 16 vCPUs (AMD EPYC)."]}}